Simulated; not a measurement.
{"formula": "GdMgPd", "space_group": "P-62m", "property": "electric field gradients and quadrupole couplings", "method": {"name": "r²SCAN", "program": "our DFT code", "known_error": "In our tests on 74 crystals, none a known magnet or with a U, 83 quadrupole couplings lay typically 10% from the measured ones, but small ones can be far off, and in four salts with nearly degenerate d orbitals Fe's Mössbauer splittings were mostly 1.6 to 3 times too large."}, "notes": ["The gradients are for atoms at rest. Vzz is the tensor's principal value of largest size. A coupling is the size of eQVzz/h, for the isotope's tabulated quadrupole moment Q (Stone, IAEA, INDC(NDS)-0833, 2021). A site's number counts its element's sites in the structure's order.", "Spin–orbit coupling is left out, which can move the gradients at and beside Gd. In our tests it moved some heavy elements' by next to nothing, and Bi's in Bi₂Se₃ by over half.", "The gradient at Gd is less sure than the known error says: in our tests on three metals, Gd's was 0.4 to 1.6 times the measured one.", "The gradients are those of the magnetic state, whose order, uneven filling of the orbitals or slight distortion can give a site a gradient or an asymmetry that the structure's symmetry forbids. Where it makes a site's atoms differ, the largest is given. An NQR line leaves out the hyperfine field of that order, which would split it.", "The remaining notes are on the crystal's structure and ground state.", "r²SCAN can choose the wrong magnetic order in a metal."], "caution": "Some of these results are doubtful; see the notes after them.", "values": {"sites": {"Gd": {"Vzz_1e21_V_per_m2": 3.52, "asymmetry": 0.08, "isotope": "155Gd", "quadrupole_coupling_size_MHz": 108, "highest_NQR_line_MHz": 54.1}, "Mg": {"Vzz_1e21_V_per_m2": 0.43, "asymmetry": 0.73, "Vzz_axis": "at right angles to c", "isotope": "25Mg", "quadrupole_coupling_size_MHz": 2.06, "highest_NQR_line_MHz": 0.569}, "Pd1": {"Vzz_1e21_V_per_m2": 1.7, "asymmetry": 0.0, "isotope": "105Pd", "quadrupole_coupling_size_MHz": 27.1, "highest_NQR_line_MHz": 8.13}, "Pd2": {"Vzz_1e21_V_per_m2": 8.0, "asymmetry": 0.0, "isotope": "105Pd", "quadrupole_coupling_size_MHz": 128, "highest_NQR_line_MHz": 38.3}}}, "structure": {"cell": {"a": 7.497, "c": 4.071}, "sites": [["Gd", "3f", 0.4144, 0, 0], ["Mg", "3g", 0.7587, 0, 0.5], ["Pd", "1a", 0, 0, 0], ["Pd", "2d", "1/3", "2/3", 0.5]], "relaxed_in": "r²SCAN", "starting_structure": "a measured one from the Crystallography Open Database"}, "ground_state": {"method": "r²SCAN", "program": "our DFT code", "energy_above_hull_meV_per_atom": 0, "magnetic_order": "ferromagnetic", "kind_of_order_is_decided_in_this_method": false}, "notes_on_the_results": {"notes": ["The gradient at Pd1 and Pd2 is what is left of large parts that cancel. In our repeats of gradients over 0.3 × 10²¹ V/m² that passed our other checks, our DFT code's and VASP's sizes differed by over a quarter at 3 of 36 sites of Pd and 12 of 55 of Pt.", "At Gd, Pd1 and Pd2, a coarser mesh of k-points may change the gradient by up to a quarter, or by 0.04 × 10²¹ V/m² where it is small.", "The remaining notes are on the crystal's structure and ground state.", "The magnetic order is undecided, since the lowest states are too close to rank with confidence."]}, "run_times": {"this_property": ["Our DFT code, r²SCAN single point with electric field gradients, 2 runs (9 atoms, spin-polarised): 75 s (1,296 k-points) and 2.2 min (2,420 k-points) on 16 vCPUs (AMD EPYC)."]}}